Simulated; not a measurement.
{"formula": "In2O3", "space_group": "Ia-3", "property": "the electronic and static permittivities, Born charges and optical vibrations at Γ", "method": {"name": "a repeat of the dielectric response, starting from the crystal as relaxed in r²SCAN", "program": "VASP 6.6.1", "the_first_calculation_was_run_in": "r²SCAN", "as_run": ["Permittivity: no result. VASP's energy converged, but its forces still moved by over 0.0005 eV/Å between restarts, which our script counted as an unconverged SCF. That test of ours is probably too strict here. The ions' part of the permittivity wasn't repeated. The repeat of the vibrations gave nothing."], "the_first_calculation_in_general": "Perturbation theory gives the electronic permittivity and, except in most magnets, the Born charges. Where it can't take the ground state's functional, another stands in. Harmonic vibrations give the ions' part. Against measurements, r²SCAN's electronic permittivity was typically 5% off (HSE06's 2%), at worst 31% high or 66% low, and the top frequency 3%. Across 120 crystals, r²SCAN's static permittivity was typically 4% off below 20, and 21% above. Our DFT code gives the electrons' response and force constants. A repeat uses VASP. Our own scripts take slopes where runs give only forces or Berry phases, impose symmetry and sum rules, find the modes, and apply Gonze and Lee's formulas."}, "structure": {"cell": {"a": 10.158}, "sites": [["In", "8a", 0, 0, 0], ["In", "24d", 0.2839, 0, 0.25], ["O", "48e", 0.0954, 0.1401, 0.6321]], "relaxed_in": "r²SCAN", "starting_structure": "a measured one from the Crystallography Open Database"}, "values": {}, "notes_on_the_results": {"notes": ["Permittivity: no result. VASP's energy converged, but its forces still moved by over 0.0005 eV/Å between restarts, which our script counted as an unconverged SCF. That test of ours is probably too strict here. The ions' part of the permittivity wasn't repeated. The repeat of the vibrations gave nothing."]}, "run_times": {"this_calculation": ["VASP, r²SCAN finite-field permittivity and Born charges with their ground state (40 atoms, 3×3×3 k-mesh): 4.5 h on 16 vCPUs (Intel Xeon).", "VASP, r²SCAN forces in one displaced cell for Γ phonons (40 atoms, 3×3×3 k-mesh): 27 min on 16 vCPUs (Intel Xeon).", "VASP, r²SCAN forces in one displaced cell for Γ phonons, with its SCF unconverged (40 atoms, 3×3×3 k-mesh): 30 min on 16 vCPUs (Intel Xeon).", "Together these used 87 vCPU-hours."]}}